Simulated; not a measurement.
{"formula": "MnPd4Cu2Te", "space_group": "R-3m", "property": "altermagnetism and spin splitting", "method": {"name": "r²SCAN", "program": "dft", "known_error": "Its classing of a given order agreed with a second analysis for all 137 antiferromagnets in our tests, so it is as sure as the calculated order and structure."}, "notes": ["These values belong to the calculated collinear order, which may well not be the real one, and another order would have others.", "The values leave out spin–orbit coupling.", "The remaining notes are on the crystal's structure and ground state.", "r²SCAN can give a metal moments that are too large, or that the real one lacks, and can choose the wrong order."], "caution": "The crystal's structure or ground state is in some doubt; see the notes after the results.", "structure": {"cell": {"a": 4.37, "c": 22.151}, "sites": [["Mn", "3a", 0, 0, 0], ["Pd", "6c", 0, 0, 0.1194], ["Pd", "6c", 0, 0, 0.376], ["Cu", "6c", 0, 0, 0.26], ["Te", "3b", 0, 0, 0.5]], "relaxed_in": "r²SCAN", "starting_structure": "a calculated one from the Alexandria database"}, "values": {"is_altermagnet": false, "largest_spin_moment_within_a_sphere_μB": 4.19}, "ground_state": {"method": "r²SCAN", "program": "dft", "energy_above_hull_meV_per_atom": 83, "magnetic_order": "antiferromagnetic", "kind_of_order_is_decided_in_this_method": false}, "notes_on_the_results": {"notes": ["In the calculated order, spins are parallel out to 7.57 Å, and opposed in all of the Mn–Mn pairs at 7.80 Å and in none at 8.74 Å. The real crystal's pattern can be another.", "It isn't an altermagnet, since a translation takes one spin's atoms to the other's, which makes the two spins' bands the same at every k-point. None of the orders that were searched is one.", "The remaining notes are on the crystal's structure and ground state.", "The magnetic order is undecided, since the lowest states are too close to rank with confidence."]}}